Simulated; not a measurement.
{"formula": "Sr2MnGaTe5", "space_group": "Cmc2_1", "property": "lattice thermal conductivity", "of": {"temperature_K": 600}, "method": {"name": "the phonons' Boltzmann equation with three-phonon, four-phonon and isotope scattering but none by electrons or spins, and wave-like tunnelling between branches, on forces from r²SCAN+rVV10", "program": "The DFT code, phono3py 4.13 and FourPhonon 1.3, with our own scripts for the force constants", "known_error": "In our tests near 300 K, some in PBEsol, crystals that were too anharmonic for this method or had imaginary modes came out at 0.3 to 4 times the measured value."}, "notes": ["The crystal is taken as perfectly ordered, and any mixing of its elements on one kind of site, as in a solid solution, would usually lower the conductivity, and greatly if their masses differ widely.", "The forces are those of the ferromagnetic state that was calculated, at 0 K. Heat that the spins carry is left out, and so is their scattering of phonons. That scattering would lower the lattice's part, above all where the spins are disordered. In r²SCAN+rVV10 the crystal has no gap, or one of under 0.1 eV. Heat that electrons carry, which is most of a good metal's, is left out, and so is their scattering of phonons. In our test, InAs, InSb and black phosphorus, whose calculated gaps are under 0.1 eV, came within 13% of their measured conductivities. Cu, TiC and θ-TaN came within 15% of the lattice's part in published calculations that have that scattering, but W was 4 times as high. Al was about 2 to 3.5 times as high as published even without it. TiN, HfN, TaC and NbC, which were checked for their high values, were 4 to 9 times as high as published lattice parts.", "An element's sites are numbered in the order in which the structure lists them.", "The supercells' electrons are smeared by 0.2 eV, which weakens any anomaly that comes from the Fermi surface.", "Wavevectors q are in the reciprocal axes of the conventional cell. After ≡ comes the shortest equivalent one.", "The values leave out spin–orbit coupling.", "The remaining notes are on the crystal's structure and ground state.", "r²SCAN+rVV10 can give a metal moments that are too large, or that the real one lacks, and can choose the wrong order."], "caution": "Some of these results are doubtful; see the notes after them.", "structure": {"cell": {"a": 4.248, "b": 20.368, "c": 13.264}, "sites": [["Sr", "4a", 0, 0.1109, 0], ["Sr", "4a", 0, 0.1178, 0.3648], ["Mn", "4a", 0, 0.2279, 0.631], ["Ga", "4a", 0, 0.4301, 0.2139], ["Te", "4a", 0, 0.0459, 0.6024], ["Te", "4a", 0, 0.2772, 0.9928], ["Te", "4a", 0, 0.3032, 0.2614], ["Te", "4a", 0, 0.3593, 0.678], ["Te", "4a", 0, 0.4894, 0.385]], "relaxed_in": "r²SCAN+rVV10", "starting_structure": "a calculated one from the Alexandria database"}, "values": {"conductivity_W_per_m_K": null}, "ground_state": {"method": "r²SCAN+rVV10", "program": "dft", "energy_above_hull_meV_per_atom": 70, "magnetic_order": "ferromagnetic", "kind_of_order_is_decided_in_this_method": false}, "notes_on_the_results": {"notes": ["The conductivity isn't settled, since in displacements as large as thermal motion's at 600 K the cubic forces are 32.7% of the harmonic ones, and we trust force constants of the lattice at rest only up to 30%. Its phonons' widths are on average 6.3% of their frequencies. The fitted force constants give no imaginary phonon.", "The solution itself came to 0.46 W/(m K), as a mean over directions. That and the figures below may be far off, and count as no values. In our tests, crystals that were too anharmonic mostly came out at 0.4 to 0.9 times their measured conductivities, but CuI at 4 times. The force constants were fitted to the forces in 78 randomly displaced supercells, without the long-range forces of Born charges, which need a gap.", "By direction, the solution came to 0.77 W/(m K) along a, 0.29 along b and 0.32 along c.", "The heat capacity is 1.29 MJ/(m³ K). In displacements as large as classical thermal motion's, the cubic forces are 33% of the harmonic ones. The strongest bonds set that figure, which says little of a loosely held atom. Over all the modes, most of which carry little heat, the phonons' widths are on average 6.3% of their frequencies. Four-phonon collisions make 22% of the scattering of those that carry the heat.", "Half of the heat is carried by phonons below 38 cm⁻¹, and nine tenths below 87, in a spectrum that reaches 237 and whose widest gap runs from 200 to 217. Half is carried by free paths of over 2.8 nm, in modes that hold 3.3% of the heat capacity. Half is carried by phonons that are faster than 1.1 km/s, and half by those that live longer than 2.5 ps. These medians follow whichever modes still carry the heat, so more scattering can raise them. Those figures are of the mean over directions. In the worst one, half of the heat is carried by modes that hold 0.17% of the heat capacity, and the carriers' velocities have a median component that way of 0.90 km/s, and their lifetimes a median of 5.3 ps. In the best, those are 3.1%, 0.99 km/s and 2.4 ps.", "By frequency, in steps of 20 cm⁻¹ from zero, the shares of the heat are 27, 24, 24, 13, 5, 2 and 2%, with 3% above 140. By branch, counted from the lowest at each wavevector, the first 6 carry 16, 19, 9, 4, 4 and 5%, and the other 48 together 43%.", "These are the 8 modes with the largest shares of the heat on this mesh of 390 wavevectors, each with its number of equivalent wavevectors, its frequency, speed and lifetime, and their joint share: branch 1 at q = (1/13, 0, 0), ×2, 11 cm⁻¹, 1.8 km/s, 29 ps, 2.7%; branch 2 at q = (0, 1/3, 0), ×2, 9 cm⁻¹, 1.7 km/s, 34 ps, 2.4%; branch 2 at q = (0, 1/3, 1/5), ×4, 13 cm⁻¹, 1.7 km/s, 17 ps, 2.1%; branch 2 at q = (0, 0, 1/5), ×2, 10 cm⁻¹, 1.9 km/s, 23 ps, 1.8%; branch 2 at q = (1/13, 0, 1/5), ×4, 13 cm⁻¹, 1.6 km/s, 15 ps, 1.8%; branch 1 at q = (1/13, 0, 1/5), ×4, 12 cm⁻¹, 1.6 km/s, 15 ps, 1.7%; branch 2 at q = (1/13, 0, 0), ×2, 11 cm⁻¹, 1.9 km/s, 15 ps, 1.6%; branch 2 at q = (1/13, 1/3, 0), ×4, 14 cm⁻¹, 1.7 km/s, 11 ps, 1.4%. The modes nearest Γ also stand for the longer waves that the mesh misses, so their shares, and those of the lowest frequencies, depend on the mesh. The four-phonon rates are sampled at random, so the lifetime and share of a mode that is scattered mostly that way can be far off.", "It would be 25% higher without four-phonon scattering, the same with one isotope of each element, and 2% lower by relaxation times, which treat every collision as resisting the flow. Tunnelling between modes gives 40% of it, or 0.18 W/(m K), which is left out of the shares of the heat above. Our own correction for the longest sound waves, which phono3py's mesh samples poorly, gives 6% of the conductivity. In grains of 100 nm, whose walls scatter every phonon, it is 0.44 W/(m K), or 96% as much. That includes 0.18 W/(m K) of tunnelling, which was calculated again with the walls' scattering added to the modes' widths. Of the heat in those grains, tunnelling aside, half is carried below 42 cm⁻¹ and nine tenths below 89, and the lowest three branches carry 40%. With tunnelling, the conductivity within such a grain is 0.73 W/(m K) along a, 0.27 along b and 0.30 along c. Tunnelling isn't calculated again for the mean values without four-phonon scattering and with one isotope of each element, but is held at 0.18 W/(m K).", "By the fitted force constants, the lowest optical mode at Γ is 27 cm⁻¹, with 67% of its kinetic energy on Te (21% on Te2 and 19% on Te3) and 21% on Sr (19% on Sr1); and the lowest mode of the waves that double the cell, at the zone-boundary point q = (1, 0, 0) ≡ (0, 1, 0), is 10 cm⁻¹, with 61% of its kinetic energy on Te (22% on Te4 and 16% on Te5) and 32% on Sr (22% on Sr1). Under 40 cm⁻¹ the fit can be off by tens of cm⁻¹, and can hide a weak instability. A mode can be low because its atoms are heavy, so these shares needn't show which atom is held most loosely.", "At 600 K its phonons are strongly damped. Heat then also shifts their frequencies, which is left out, and can change the value by a third or more.", "A separate calculation of its harmonic spectrum, by frozen waves, found no imaginary mode at its own wavevectors.", "The remaining notes are on the crystal's structure and ground state.", "The magnetic order is undecided, since the lowest states are too close to rank with confidence."]}, "run_times": {"this_property": ["Drawing of randomly displaced supercells: 1 s on 4 vCPUs (AMD EPYC).", "r²SCAN+rVV10 single point, 82 runs (spin-polarised): from 38 s (54 atoms, 2×2×2 k-mesh) to 6.5 min (72 atoms, 12 k-points) on 16 vCPUs, summing to 3.4 h.", "phono3py and FourPhonon, phonon Boltzmann transport with three-phonon scattering and randomly sampled four-phonon processes, after a fit of force constants to given forces (18 atoms, 390 three-phonon q-points): 4.3 min on 16 vCPUs (AMD EPYC).", "Together these used 55 vCPU-hours."]}}